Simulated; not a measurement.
{"formula": "K4ZnW3O12", "space_group": "P-1", "property": "effective masses", "method": {"name": "r²SCAN without spin–orbit coupling or phonons, as the bare bands' conductivity masses, averaged over each edge's carriers at 300 K", "program": "The DFT code and BoltzTraP2 26.3.1"}, "notes": ["A carrier's mass is the harmonic mean over directions.", "The distance to the next band is the least at one k-point, among the states within 0.1 eV of the edge.", "A density-of-states mass gives the effective density of states at 300 K, and can lie under the conductivity mass where a band isn't parabolic.", "Values are capped at 50 mₑ. A heavier mass is only rough, and the interpolation's noise can make it far too light.", "Coordinates of k are in the reciprocal axes of the conventional cell.", "The remaining notes are on the crystal's structure and ground state.", "In a wide-gap oxide of Ti, V, Nb, Ta, Mo or W, the gap in r²SCAN is typically 0 to 15% below the measured edge of absorption, by our tests."], "caution": "Some of these results are doubtful; see the notes after them.", "values": {"electron_mass_mₑ": 17, "electron_masses_by_direction_mₑ": {"at 11° from a": 11, "at 5° from c": 20, "at 2° from the normal to the ac plane": 28}, "electron_density_of_states_mass_mₑ": 9.2, "effective_density_of_conduction_states_at_300_K_per_cm3": 7e+20, "conduction_bottom_at": "zone-boundary point k = (0.5, 0, −0.5)", "distance_to_the_next_conduction_band_eV": 0.06, "hole_mass_mₑ": 32, "hole_masses_by_direction_mₑ": {"at 8° from a": 18, "at 8° from the normal to the ab plane": 44, "at 18° from the normal to the ac plane": "over 50"}, "hole_density_of_states_mass_mₑ": 11, "effective_density_of_valence_states_at_300_K_per_cm3": 9.1e+20, "valence_top_at": "zone-boundary point k = (0.5, 0, 0)", "distance_to_the_next_valence_band_eV": 0.0}, "structure": {"cell": {"a": 7.864, "b": 9.845, "c": 10.036, "alpha": 94.66, "beta": 106.29, "gamma": 105.76}, "sites": [["K", "1a", 0, 0, 0], ["K", "1d", 0.5, 0, 0], ["K", "2i", 0.1385, 0.8842, 0.5662], ["K", "2i", 0.2479, 0.4744, 0.5311], ["K", "2i", 0.2898, 0.7793, 0.2412], ["Zn", "2i", 0.3352, 0.4452, 0.1347], ["W", "2i", 0.1109, 0.6059, 0.8485], ["W", "2i", 0.2686, 0.2677, 0.8224], ["W", "2i", 0.3789, 0.1869, 0.363], ["O", "2i", 0.0561, 0.2699, 0.703], ["O", "2i", 0.0951, 0.6279, 0.6726], ["O", "2i", 0.1147, 0.4991, 0.1496], ["O", "2i", 0.1775, 0.7773, 0.9516], ["O", "2i", 0.2074, 0.1315, 0.4462], ["O", "2i", 0.2649, 0.271, 1.0027], ["O", "2i", 0.2845, 0.5203, 0.9135], ["O", "2i", 0.2832, 0.094, 0.7868], ["O", "2i", 0.3363, 0.0559, 0.2151], ["O", "2i", 0.3779, 0.36, 0.3156], ["O", "2i", 0.3989, 0.788, 0.5145], ["O", "2i", 0.4663, 0.3777, 0.7805]], "relaxed_in": "r²SCAN", "starting_structure": "a measured one from the Crystallography Open Database"}, "ground_state": {"method": "r²SCAN", "program": "dft", "energy_above_hull_meV_per_atom": 7, "magnetic_order": "none"}, "notes_on_the_results": {"notes": ["Holes, whose edge lies at the zone-boundary point k = (0.5, 0, 0): 18.1 mₑ at 8° from a, 44.1 at 8° from the normal to the ab plane and 66 at 18° from the normal to the ac plane, with a harmonic mean of 32.3. Their density-of-states mass, with all bands and valleys, is 11.0 mₑ. At the edge's own wavevector, the next band lies 0.15 eV lower. Among the states within 0.1 eV of the edge, that vertical distance falls to zero.", "HSE06 puts the conduction bottom at Γ, so the electrons' masses may differ from these."], "on_the_method": {"known_error": "We have no test on bands as narrow as its electrons' and holes', whose masses depend strongly on the functional, and whose real carriers often hop as small polarons."}}, "run_times": {"this_property": ["r²SCAN single point with band energies, 5 runs (40 atoms, 18 k-points): from 32 s (bands at 46 k-points) to 1.9 min (bands at 320 k-points) on 16 vCPUs (AMD EPYC), summing to 5.5 min.", "BoltzTraP2, band interpolation and Boltzmann transport (40 atoms, 18 bands, 211 irreducible k-points): 6 s on 4 vCPUs (Intel Xeon).", "Together these used 88 vCPU-minutes."]}}